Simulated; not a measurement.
{"formula": "La3Y12Sc", "space_group": "P4/mmm", "property": "Bader charges", "method": {"name": "r²SCAN, with Bader's analysis of the density", "program": "our DFT code", "known_error": "In our tests on over 100 crystals, our DFT code's and VASP's mean charges of an element differed by 0.01 e in the median, and by about 0.3 e at most, in perchlorates, where our DFT code's match a calculation with all the electrons."}, "notes": ["Sites are numbered by element in the order of the structure's list, and are given only where an element's atoms differ by 0.05 e or more.", "A Bader charge is not an oxidation state: in a salt it's usually smaller, and in an alloy it also counts how the atoms share the space.", "Our own script averages the atoms' charges, and gives any maximum of the density on a bond between two like atoms of a non-metal or metalloid to those atoms.", "The remaining notes are on the crystal's structure and ground state.", "r²SCAN can give a metal moments that are too large, or that the real one lacks, and can choose the wrong order."], "caution": "Some of these results are doubtful; see the notes after them.", "structure": {"cell": {"a": 5.093, "c": 20.918}, "sites": [["La", "1a", 0, 0, 0], ["La", "2g", 0, 0, 0.2537], ["Y", "1c", 0.5, 0.5, 0], ["Y", "1d", 0.5, 0.5, 0.5], ["Y", "2h", 0.5, 0.5, 0.2555], ["Y", "4i", 0, 0.5, 0.1272], ["Y", "4i", 0, 0.5, 0.3808], ["Sc", "1b", 0, 0, 0.5]], "relaxed_in": "r²SCAN", "starting_structure": "a calculated one from the Alexandria database"}, "values": {"mean_charges_e": null}, "ground_state": {"method": "r²SCAN", "program": "our DFT code", "energy_above_hull_meV_per_atom": 41, "magnetic_order": "antiferromagnetic"}, "notes_on_the_results": {"notes": ["A run for this analysis departs from the ground state's: the energy differs by over 25 meV per atom and a moment differs by 0.86 μB. So one of the two isn't converged, or they are in different states. For that reason its figures, which follow, don't count as the crystal's values.", "Bader charges, in e, as each element's mean: La −0.10, Y +0.13 and Sc −0.94.", "The density has maxima away from the nuclei, whose 0.35 electrons per formula unit belong to no atom.", "Where an element's atoms differ, their charges by site are: La1 −0.06, La2 −0.12, Y1 −0.26, Y2 +0.21, Y3 −0.06, Y4 +0.17 and Y5 +0.27.", "The atoms' regions have mean volumes, in Å³, of: La 37.5, Y 32.3 and Sc 38.7."]}, "run_times": {"this_property": ["Our DFT code, r²SCAN single point with Bader charges (32 atoms, 243 k-points, spin-polarised): 9.4 min on 16 vCPUs (AMD EPYC).", "Our DFT code, r²SCAN single point with Bader charges (32 atoms, 243 k-points, spin-polarised): 5.8 min on 32 vCPUs (AMD EPYC).", "Together these used 5.6 vCPU-hours."]}}